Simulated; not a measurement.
{"property": "capture of carriers at a defect's level", "host": "wurtzite GaN", "formula": "GaN", "space_group": "P6_3mc", "defect": "Ca on a site of Ga next to an interstitial F", "symbol": "Ca_Ga–F_i", "level": "(0/-1)", "series": ["Capture at the levels of Ca_Ga–F_i in wurtzite GaN", "Capture at the (0/-1) level of Ca_Ga in wurtzite GaN, alone and with a neighbouring defect", "Capture at the (0/-1) level of F_i in wurtzite GaN, alone and with a neighbouring defect"], "method": "Every value is calculated by DFT, and not measured, in our plane-wave PAW DFT code. Each is under its method's name: the screened hybrid HSE06; DD-r²SCAN, which is r²SCAN with a share of 1/ε∞ = 0.184 of unscreened exact exchange; the middle-range hybrid HISS; or plain r²SCAN, whose gap is too narrow. The cell has 156 sites, on r²SCAN's lattice, with one mean-value k-point and smooth cutoffs centred on 510 eV (HSE06 and HISS) and 570 eV (DD-r²SCAN and r²SCAN). Each charge's start came from a search of many sites, shapes and spins in r²SCAN and HSE06, on an earlier build. HSE06 relaxed those starts. To find two states that a downhill path joins, one charge's structure is then given the other charge and relaxed. Each method relaxed both states at those spins, and followed each along the line through the minima, with closed shells kept unpolarised. Lower electronic states were searched for at both minima's structures, and not at the other points. The points take a looser SCF tolerance than the default, which moved a test's energy by under 0.2 meV. Where the carrier leaves its orbital on the defect, the difference of the two curves is extended as a straight line. Levels have Kumagai and Oba's correction (Phys. Rev. B 89, 195205), and count from that method's own band edges. The ions beyond the cell are added, as a second vibration that a point charge displaces, to the relaxation energies, Huang–Rhys factors, light, barriers and cross-sections. Cross-sections follow Alkauskas, Yan and Van de Walle (Phys. Rev. B 90, 075202), on each method's anharmonic curves. All take HSE06's electron–phonon coupling with the bands within 26 meV of the edge, uncorrected for the cell's charge, and a point charge's Sommerfeld factor at HSE06's harmonic mean mass. That analysis is by our own code. There is no spin–orbit coupling, dispersion term, vibrational entropy or narrowing of the gap by vibrations.", "lab_check": {"result": "This kind missed most of the marks that were set before it was compared with measurements. Only its levels passed. The figures are HSE06's, mostly for Si, Ge and GaN, and no gate oxide or silicon nitride was checked.", "levels": "Passed in HSE06 and DD-r²SCAN, and missed in the other two. 55 of 57 were found, and missed by 0.13 eV on average (10% of the gap), and by up to 0.67. DD-r²SCAN's missed by 0.13, HISS's by 0.18 and r²SCAN's by 0.28. Differences within a host missed by 0.14 eV, which is 90% of their mean size, though those over 0.2 eV had the right sign in 93% of pairs. The only three in oxides (Ga₂O₃ and ZnO) were all about 0.4 eV too shallow (34 to 71% of their depth). HSE06's gaps of GaN and AlN are 8% too narrow, and the other hybrids' 5 to 16% too wide. Oxides' gaps may be further off.", "relaxation_energies": "Missed. 20 were too large by 0.17 eV on average (53% of the measured mean), as an offset and not a factor, and the other hybrids' were larger still. In GaN about 0.07 eV of that comes from how the measured ones are defined. Changes within a host were good to 28%, and those over 0.1 eV had the right sign in 96% of pairs. Ten phonon energies were 37% too low, largely as they leave out the ions beyond the cell.", "light": "Missed. All 16 energies were too low, by 0.45 eV on average (17%; DD-r²SCAN's missed by 12% and HISS's by 11%) and by up to 1.3 in ZnO, though changes over 0.2 eV within a host all had the right sign. Ten widths in GaN were within 11% on average, but their order was unreliable.", "cross_sections": "Missed badly. 30 of 44 got a value. The 16 that release under three times their relaxation energy were off by a median factor of 10, and by up to 10⁵. The other 14 were off by a median factor of about 6,000, and by up to 10¹⁰ or more, nearly all too low, as were all 7 at attractive centres.", "barriers": "Missed. The cross-sections' own had a value for only 11, which missed by 0.02 eV on average, or as much as their size. Of the 16 classical barriers on the curves, 8 were under 0.1 eV, and the rest were 0.12 to 2.3 eV. So a high barrier or a small cross-section here doesn't show that the real capture is slow."}, "known_error": "A random sample, of 69 levels of 25 defects, was repeated in HSE06 in a cell about twice as large, at one k-point. In gaps over 2 eV the levels moved by 0.3% of the gap on average, the relaxation energies by 1.5% of their mean and the barriers by 5% of theirs. In narrower gaps those were 1.3%, 7% and 27%, the last mostly in a few cases. Cross-sections typically moved under twofold, but at worst by over 10⁵ (in Ge). By the later, fuller set of those repeats, about one in nine distances between the minima, and one in seven Huang–Rhys factors, moved by 10% or more. Searching 26 crossings in all coordinates changed their barriers by about 20% of their mean, and lowered 5 by over 0.1 eV. In a small cell, VASP's HSE06 repeated 172 sums of the two relaxation energies to 0.3% of their mean in the wider gaps, and to 0.5% in the narrower. In one more it ended in another electronic state, and was 55% higher. A barrier that rests on an extended curve is rough. Searching 61 defects again, with three times the random moves, found a lower state at 7 of their 183 stable charges (4%).", "definitions": "Q is the mass-weighted distance along the straight line from the higher charge's minimum (x = 0) to the lower's (x = 1). A charge's relaxation energy is its energy at the other's structure above its own minimum. Its phonon energy is from the cell's curvature along Q about that minimum, and its Huang–Rhys factor counts the phonons in its relaxation. A barrier on the curves is the least classical energy at which the two states meet, with the carrier at its band's edge. Tunnelling or a crossing off the line can make a real activation energy far lower, and a repulsive centre's field adds to it. Marcus's is (released − λ)²/4λ, for the mean relaxation energy λ, where the two are within twofold. A capture is inverted if it releases more than the final charge's relaxation energy. Light's energies are vertical ones, between the level and that band's edge. They're given where they lie in the gap and both charges keep the carrier on the defect, and don't show that it glows. A width is at half height, for a Gaussian. It takes one vibration along the line for all those in the cell, and so is narrower than they would give wherever soft and stiff ones both take part. A cross-section is for direct capture by many phonons alone, into one final structure, and is the coefficient over √(3kT/m), with the density-of-states mass. It leaves out capture through excited or hydrogen-like states, other vibrations, Auger capture and light, so a real one can be far larger. The carrier is taken to be in its band, though many oxides trap holes by themselves. A host's atom between the sites, with an empty site beside it, has sometimes just swung aside by about 1 Å, with its bonds whole. A small v is a vacancy.", "notes_with_values_in_HSE06_unless_they_name_another_method": ["Some of these results are doubtful; see the notes after them."], "band_gap_eV": {"HSE06": 3.21, "DD-r²SCAN": 3.69, "HISS": 4.06, "r²SCAN": 2.36}, "level_above_valence_band_eV": {"HSE06": 0.84, "DD-r²SCAN": 1.13, "HISS": 1.25, "r²SCAN": 0.38}, "distance_between_the_minima_u½Å": {"HSE06": 2.2, "DD-r²SCAN": 2.19, "HISS": 2.21, "r²SCAN": 1.99}, "longest_move_of_an_atom_Å": {"HSE06": 0.18, "DD-r²SCAN": 0.18, "HISS": 0.17, "r²SCAN": 0.17}, "part_of_each_relaxation_energy_from_ions_beyond_the_cell_eV": 0.14, "states": [{"charge": 0, "net_spin_μB": 2, "structure_in_HSE06": "One F lies between the sites, with 5 Ga at 2.10 to 2.57 Å, 1 Ca at 2.14 Å and 6 N at 2.27 to 2.66 Å. One Ca lies on a 4-fold site of Ga, with 1 F at 2.14 Å and 4 N at 2.19 to 2.42 Å. Those two atoms are 2.14 Å apart. Only an atom's twelve nearest neighbours are counted, and others may be as near as the last.", "relaxation_is_a_rough_one_from_an_extended_curve_in": "r²SCAN", "relaxation_energy_eV": {"HSE06": 0.67, "DD-r²SCAN": 0.72, "HISS": 0.83, "r²SCAN": 0.46}, "phonon_energy_meV": {"HSE06": 32, "DD-r²SCAN": 32, "HISS": 34, "r²SCAN": 29}, "Huang_Rhys_factor": {"HSE06": 18.0, "DD-r²SCAN": 19.0, "HISS": 22.0, "r²SCAN": 13.0}}, {"charge": -1, "net_spin_μB": 1, "structure_in_HSE06": "One F lies between the sites, with 4 Ga at 2.00 to 2.51 Å, 1 Ca at 2.19 Å and 5 N at 2.25 to 2.54 Å. One Ca lies on a 4-fold site of Ga, with 1 F at 2.19 Å and 4 N at 2.23 to 2.40 Å. Those two atoms are 2.19 Å apart.", "relaxation_energy_eV": {"HSE06": 0.78, "DD-r²SCAN": 0.84, "HISS": 0.94, "r²SCAN": 0.51}, "phonon_energy_meV": {"HSE06": 35, "DD-r²SCAN": 36, "HISS": 38, "r²SCAN": 33}, "Huang_Rhys_factor": {"HSE06": 19.0, "DD-r²SCAN": 21.0, "HISS": 23.0, "r²SCAN": 13.0}}], "electron_capture": {"reaction": "Ca_Ga–F_i(0) + e⁻ → Ca_Ga–F_i(-1)", "centre": "neutral", "energy_released_eV": {"HSE06": 2.37, "DD-r²SCAN": 2.56, "HISS": 2.81, "r²SCAN": 1.99}, "barrier_rests_on_an_extended_curve_in": "HSE06, DD-r²SCAN and HISS", "barrier_on_the_curves_eV": {"r²SCAN": "not found, as the level stops moving"}, "Marcus's_barrier_eV": {"HSE06": 0.94, "DD-r²SCAN": 1.02, "HISS": 1.04, "r²SCAN": 1.16}, "emitted_light_eV": {"HSE06": 1.59, "DD-r²SCAN": 1.72, "HISS": 1.87, "r²SCAN": 1.48}, "its_width_at_0_K_eV": {"DD-r²SCAN": 0.44, "HISS": 0.49, "r²SCAN": 0.32}, "absorbed_light_that_frees_the_carrier_eV": {"HSE06": 3.04, "DD-r²SCAN": 3.28, "HISS": 3.64}, "doubts_on_the_cross_section": "In HSE06 the capture releases over three times its relaxation energy, where one vibration gives far too little, and other routes usually take over.", "direct_multiphonon_cross_section_at_300_K_cm²": {"HSE06": 2.1e-24, "DD-r²SCAN": "under 1e-24", "HISS": "under 1e-24"}, "in_HSE06": {"coupling_eV_per_u½Å": 0.0019, "coupling_taken_at": "Ca_Ga–F_i(-1)", "Sommerfeld_factor_at_300_K": 1.0, "coefficient_at_300_K_cm³_per_s": 5.5e-17, "cross_section_cm²": {"150 K": "under 1e-24", "450 K": 3.3e-23}, "its_activation_energy_near_300_K_eV": 0.15}}, "hole_capture": {"reaction": "Ca_Ga–F_i(-1) + h⁺ → Ca_Ga–F_i(0)", "centre": "attractive", "energy_released_eV": {"HSE06": 0.84, "DD-r²SCAN": 1.13, "HISS": 1.25, "r²SCAN": 0.38}, "barrier_rests_on_an_extended_curve_in": "HSE06, DD-r²SCAN, HISS and r²SCAN", "barrier_on_the_curves_eV": {"HSE06": 0.02, "DD-r²SCAN": 0.08, "HISS": 0.06, "r²SCAN": 0.0}, "Marcus's_barrier_eV": {"HSE06": 0.0, "DD-r²SCAN": 0.04, "HISS": 0.04, "r²SCAN": 0.01}, "emitted_light_eV": {"HSE06": 0.17, "DD-r²SCAN": 0.41, "HISS": 0.42}, "absorbed_light_that_frees_the_carrier_eV": {"HSE06": 1.62, "DD-r²SCAN": 1.97, "HISS": 2.19, "r²SCAN": 0.89}, "doubts_on_the_cross_section": "The coupling was taken at a minimum beyond the stretch over which the curves follow one orbital, so it may be another orbital's. A value over 3.2e-14 cm² passes what s-wave scattering allows at 300 K, so it only shows that the capture is very fast.", "direct_multiphonon_cross_section_at_300_K_cm²": {"HSE06": 1.1e-13, "DD-r²SCAN": 2.5e-14, "HISS": 3.1e-14, "r²SCAN": 1.2e-13}, "its_range_among_the_hybrids_in_decades": 0.6, "in_HSE06": {"coupling_eV_per_u½Å": 0.028, "coupling_taken_at": "Ca_Ga–F_i(0)", "Sommerfeld_factor_at_300_K": 12.0, "coefficient_at_300_K_cm³_per_s": 1.1e-06, "cross_section_cm²": {"150 K": 2.1e-13, "450 K": 7.7e-14}, "its_activation_energy_near_300_K_eV": -0.02}}, "agreement_between_methods": {"the_level_lies": {"in the gap's lower half": "HSE06, DD-r²SCAN, HISS and r²SCAN"}, "the_lower_barrier_on_the_curves_is": {"the hole's": "HSE06, DD-r²SCAN and HISS"}, "the_electron's_capture_is": {"inverted": "HSE06, DD-r²SCAN, HISS and r²SCAN"}, "the_hole's_capture_is": {"inverted": "HSE06, DD-r²SCAN and HISS", "not inverted": "r²SCAN"}, "range_of_λ_among_the_hybrids_as_percent_of_its_mean": 20}, "atoms_in_HSE06": {"orbital_that_takes_the_carrier": "By Löwdin's projections at x = 0.5 and one k-point, which can make like atoms differ, it has 65% on N3 (mostly p) and 9% on N8 (mostly p), and 5% on the half of the atoms that is furthest from the defect.", "bonds_and_near_distances_that_change_most_Å_from_0_to_-1": ["N3–Ca1 2.417 → 2.256", "Ga3–F1 2.305 → 2.189", "Ga1–F1 2.103 → 2.001", "Ga2–N3 2.017 → 1.929", "N3–Ga5 1.906 → 1.838", "Ga4–N3 1.972 → 1.905"], "columns": "atom | place at x = 0, in Å from the defect's middle | move to x = 1, in Å | moments at x = 0 and 1, in μB | Bader charges likewise", "nearest_atoms": ["F1 | 0.00 -0.78 -0.73 | 0.13 -0.07 -0.08 | 0.07 0.04 | -0.84 -0.85", "Ca1 | 0.00 0.78 0.73 | 0.06 -0.04 -0.04 | 0.10 0.05 | 1.51 1.48", "Ga1 | 1.62 -0.12 -1.90 | 0.02 -0.02 -0.02 | 0.01 0.01 | 1.75 1.75", "Ga2 | -1.61 -0.12 -1.90 | 0.00 0.01 0.12 | 0.01 0.00 | 1.74 1.73", "N1 | 0.01 2.88 0.07 | 0.00 0.00 0.00 | 0.01 0.00 | -1.74 -1.74", "N2 | 0.00 0.82 2.94 | 0.00 0.00 -0.01 | 0.00 0.00 | -1.75 -1.74", "N3 | -2.07 -0.27 0.06 | 0.14 0.10 0.07 | 0.69 0.01 | -1.27 -1.71", "N4 | 2.07 -0.27 0.06 | 0.06 -0.02 -0.01 | 0.69 0.69 | -1.27 -1.28", "Ga3 | 0.00 -2.83 -1.78 | 0.01 0.02 0.01 | 0.00 0.00 | 1.73 1.74", "N5 | 0.00 -2.95 0.20 | -0.01 0.01 0.01 | 0.00 0.00 | -1.65 -1.65", "N6 | 0.00 0.90 -2.48 | 0.01 0.00 0.01 | 0.01 0.01 | -1.67 -1.68", "Ga4 | -1.64 -2.05 0.80 | -0.01 0.10 -0.02 | 0.02 0.00 | 1.69 1.68", "Ga5 | -3.33 0.91 0.86 | 0.03 -0.07 -0.05 | 0.03 0.00 | 1.67 1.68", "N7 | -3.23 -2.91 0.14 | 0.00 0.01 0.01 | 0.02 0.00 | -1.68 -1.69", "N8 | -4.83 -0.10 0.15 | -0.06 0.01 0.01 | 0.09 0.00 | -1.65 -1.69"]}, "curves_in_HSE06": {"columns": "x | Q in u½Å | the cell's energy in eV above its own minimum, of Ca_Ga–F_i(0) | of Ca_Ga–F_i(-1). Brackets mark a point that the curve leaves out, as one charge's electrons are changing their state there or before it, and a dash one that wasn't obtained.", "points": ["-2.16 | -4.75 | 2.585 | –", "-1.57 | -3.45 | 1.392 | –", "-1.02 | -2.24 | 0.597 | –", "-0.50 | -1.09 | 0.142 | (0.835)", "0.00 | 0.00 | 0.000 | (0.635)", "0.25 | 0.55 | 0.036 | 0.386", "0.50 | 1.10 | 0.141 | 0.176", "0.75 | 1.65 | 0.311 | 0.045", "1.00 | 2.20 | 0.526 | 0.000", "1.44 | 3.18 | (0.855) | 0.146", "1.89 | 4.17 | – | 0.607", "2.35 | 5.17 | – | 1.406", "2.82 | 6.22 | – | 2.606"]}, "host_crystal": {"primitive_cell_Å": ["3.1839 0.0000 0.0000", "-1.5920 2.7574 0.0000", "0.0000 0.0000 5.1846"], "supercell_matrix": [[3, -1, 1], [-2, -3, 2], [1, -2, -2]], "nearest_image_Å": 12.6, "means_over_directions_in_r²SCAN": {"optical_permittivity": 5.43, "static_permittivity": 9.95, "mean_longitudinal_optical_phonon_meV": 91}, "masses_of_one_band_and_valley_in_HSE06": {"electron": {"density_of_states": 0.2, "harmonic_mean": 0.2}, "hole": {"density_of_states": 1.4, "harmonic_mean": 0.51}}}, "notes_on_the_results": {"notes_with_values_in_HSE06_unless_they_name_another_method": ["The search for starts, in HSE06 or r²SCAN, met a state a little under its own lowest Ca_Ga–F_i(0), at this charge or another, in which the host had rearranged further or another defect had formed. That state wasn't taken as a start.", "In the search for starts Ca_Ga–F_i(0) had another spin within 0.1 eV, so its spin is undecided.", "In HSE06 the carrier changes its orbital on the defect between the minima. The curves keep to one orbital, so barriers beyond that change are less sure.", "In r²SCAN the level stops moving along the line before it reaches the conduction band. An excited state, which an extended curve may follow, or other motions could still take it there, so this doesn't show that electrons are captured slowly.", "In r²SCAN the carrier moves to other atoms on the way to the conduction band, and the curves follow it. Its first orbital might still reach the band."]}, "run_times": ["HSE06 relaxation and search for lower electronic states in our DFT code, 3 runs (157 atoms): 26 to 40 s each on one H100.", "HSE06 in our DFT code: both charges' relaxations, the points of both curves, and the searches for lower electronic states (157 atoms): 271 s on one H100.", "HSE06 relaxation of the perfect supercell, and band edges in the primitive cell, in our DFT code (156 atoms): 16 s on one H200.", "HSE06 electron–phonon couplings with the band edges in our DFT code (157 atoms): 209 s on one H100.", "DD-r²SCAN in our DFT code: both charges' relaxations, the points of both curves, and the searches for lower electronic states (157 atoms): 307 s on one H100.", "DD-r²SCAN relaxation of the perfect supercell, and band edges in the primitive cell, in our DFT code (156 atoms): 23 s on one H200.", "HISS in our DFT code: both charges' relaxations, the points of both curves, and the searches for lower electronic states (157 atoms): 339 s on one H100.", "HISS relaxation of the perfect supercell, and band edges in the primitive cell, in our DFT code (156 atoms): 27 s on one H200.", "r²SCAN in our DFT code: both charges' relaxations, the points of both curves, and the searches for lower electronic states (157 atoms): 1,534 s on 32 vCPUs (AMD EPYC 9755).", "r²SCAN relaxation of the perfect supercell, and band edges in the primitive cell, in our DFT code (156 atoms): 24 s on 32 vCPUs (AMD EPYC)."]}